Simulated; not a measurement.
{"formula": "Ba3Ca3Cr2N8", "space_group": "P2_12_12_1", "property": "spin–orbit splittings at the band edges", "method": {"name": "r²SCAN with spin–orbit coupling", "program": "dft", "known_error": "In our tests on 11 semiconductors with no atom heavier than tellurium, r²SCAN's split-off energies were typically 5% under the measured ones (in Carrier and Wei, arXiv:cond-mat/0403409), while its gaps are usually too narrow, and its spin splittings have had only one test against measurement (Sakano et al., arXiv:1205.3005)."}, "notes": ["The bands, and so the gap, were made self-consistent with spin–orbit coupling, with no atom moved.", "Coordinates of k are in the reciprocal axes of the conventional cell.", "The remaining notes are on the crystal's structure and ground state.", "The gap in r²SCAN is typically 20 to 30% too narrow, by our tests."], "structure": {"cell": {"a": 9.392, "b": 10.01, "c": 11.464}, "sites": [["Ba", "4a", 0.0678, 0.0057, 0.3664], ["Ba", "4a", 0.0711, 0.5142, 0.6288], ["Ba", "4a", 0.1211, 0.7221, 0.8952], ["Ca", "4a", 0.1436, 0.2101, 0.1153], ["Ca", "4a", 0.2099, 0.6257, 0.3561], ["Ca", "4a", 0.2194, 0.1292, 0.6484], ["Cr", "4a", 0.036, 0.8447, 0.6275], ["Cr", "4a", 0.0433, 0.3453, 0.3598], ["N", "4a", 0.0541, 0.9791, 0.0852], ["N", "4a", 0.0693, 0.4643, 0.9357], ["N", "4a", 0.0712, 0.7414, 0.2165], ["N", "4a", 0.0761, 0.2418, 0.7912], ["N", "4a", 0.1229, 0.2565, 0.4729], ["N", "4a", 0.125, 0.7537, 0.5208], ["N", "4a", 0.165, 0.9121, 0.7209], ["N", "4a", 0.1726, 0.4018, 0.2629]], "relaxed_in": "r²SCAN", "starting_structure": "a guess, made by putting other elements into another crystal's structure, and relaxing or resizing it with learned potentials"}, "values": {"r²SCAN_gap_without_the_coupling_eV": 1.92, "r²SCAN_gap_with_the_coupling_eV": 1.92, "valence_top_at": "near k = (0, 0.08, 0)", "conduction_bottom_at": "near k = (0, 0, 0.17)", "valence_spin_splitting_meV": 9, "valence_spin_splitting_coefficient_α_eV_Å": 0.09, "conduction_spin_splitting_meV": 3, "conduction_spin_splitting_coefficient_α_eV_Å": "under 0.05"}, "ground_state": {"method": "r²SCAN", "program": "dft", "energy_above_hull_meV_per_atom": 0, "magnetic_order": "none"}, "notes_on_the_results": {"notes": ["Without the coupling, neither edge is a threefold level that lies clear of the other bands, so no split-off energy is given.", "Spins at the valence edge: the band's two branches lie 8.7 meV apart. The edge lies 0.052 Å⁻¹ from Γ, where time reversal makes them meet, and 3.5 meV higher than the band there. Near Γ they part by 2αk, with a linear coefficient α of 0.09 eV Å along [0 1 0], under 0.05 along [0 0 1], and next to nothing at right angles to both. The spins point towards the point or away from it, in a radial pattern, one way where k lies along [1 0 0] and the other way where it lies across that. Their component along any one axis makes up at most 89% of their squared length, with each direction of k weighted by its splitting squared. Rashba's pattern makes up 0% of the spins' squared length, with the same weights.", "Spins at the conduction edge: the band's two branches lie 2.8 meV apart. The edge lies 0.091 Å⁻¹ from Γ, where time reversal makes them meet, and under 1 meV lower than the band there. Near Γ they have no splitting that is linear in k, or one with a coefficient under 0.05 eV Å. The fit gives about 0.015, which is too small to be resolved here."]}, "run_times": {"this_property": ["r²SCAN+SOC single point with band energies (64 atoms, 8 k-points, with a search for the band edges over many further k-points): 13 min on 16 vCPUs (AMD EPYC)."]}}